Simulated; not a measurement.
{"what": "The least recoil energy that knocks F off a surface, as in sputtering and in the ion step of plasma atomic layer etching", "surface": "Si(110), with one H on each top Si atom, then modified (added HF: 1 in the cell, or 0.8 per nm²)", "kick": "It's given to the F atom, along the outward normal.", "series": "Other records change the material, its ending, the modifier, its coverage, the kicked atoms or the angle.", "method": "Born–Oppenheimer molecular dynamics in plane-wave PAW DFT, with r²SCAN in VASP, a cutoff of 400 eV and no dipole correction. It has a shifted 2×2 mesh, Gaussian smearing of 0.08 eV, whose free energy it follows, and the PAW files F, H and Si.", "search": "The kicked atoms are given one common velocity, and the rest start still, at 0 K. Velocity Verlet moves them on VASP's forces, with no thermostat and a time step that keeps each move under about 0.1 Å. As bonds stretch, the electrons are solved again from spin-polarised starts, and a lower state is taken. A trial near the threshold then goes back to about where that state became the lower. The energy that it still gains is added to the outward motion of the kicked atoms and their ligands. A trial ends once the leading atom has turned back, or has come clear, with whatever it carries, by 2.5 Å more than the covalent radii's sum and at least 4 Å, or by 0.8 Å less once it's over the whole slab and pulled by under 0.2 eV/Å. One that does neither in 1.6 ps or 700 steps, or that nears the slab's next image, counts as not leaving. One that is clear counts as leaving if it has energy to spare. That is its kinetic energy along the normal, less the binding that remains and the numerical drift of the total energy, of which a hot molecule, or one with atoms that weren't kicked, is charged only its rise's share. The binding comes from the slab and the fragment calculated apart, each neutral and as it stands. Kicks are tried until one that takes it off and one that doesn't lie within 6%. That assumes that a stronger kick never does less, which can fail where the atom runs into others or can take them with it. Where that seemed likely, a weaker kick was tried too.", "limits": "This is one site and one direction, and counts only the first flight. What leaves is taken to be neutral, and the electrons stay in their lowest state that was found. Their total spin is free to change, which a real flight may be too quick for, and would then cost more. There are no vibrations, which would spread the threshold, and no spin–orbit coupling, which would lower it for a heavy open-shell atom. It isn't the ion energy at which sputtering begins, since an ion passes on only part of its energy, and that has to be turned outwards.", "check_against_measurements": "Three thresholds in r²SCAN were checked against electron-beam damage. A threshold's largest part is the energy to free an atom, which was checked by 24 elements' cohesive energies, without zero-point or spin–orbit terms. In r²SCAN those are a mean of 0.36 eV (6%) off, and the differences between elements 0.51 eV (25%), of which 94% have the right sign. The three thresholds meet the marks that were set beforehand, but those differences miss theirs, of 20%, so a comparison between elemental solids is rough. Its bonds to other elements weren't checked.", "slab": "FH₂₅Si₆₀, over 125 Å². The slab was cut from the bulk crystal, with 5 atomic layers and an H-capped back. The lowest layer and its H are held. The modified layer is the lowest, in r²SCAN+rVV10 in our DFT code, of those that learned potentials proposed after 4,017 trial structures. A plasma leaves a layer that is less ordered, and often thicker. Its lattice is r²SCAN+rVV10's, from our DFT code. Its free atoms were relaxed in r²SCAN in VASP, to a largest force of 0.02 eV/Å.", "threshold_in_r²SCAN": {"eV": 7.06, "between_eV": [6.865, 7.243], "found": "where the spare energy vanishes, by interpolation", "the_F_leaves_just_above_it_as": "F", "ratio_to_the_frozen_removal_energy": 1.16}, "the_kicked_atoms": {"about": "In r²SCAN, before the kick. Bonds are judged by distance, up to 1.25 times the covalent radii's sum, but none is counted between a compound's cations, and only one for an H on a non-metal. Bader's charges scatter by about 0.1 e between like atoms, and divide a bond between the host's own atoms unreliably.", "kicked_mass_Da": 19.0, "depth_of_the_F_under_the_highest_atom_Å": 0.0, "bonds_to_the_rest_Å": {"F–Si": [1.62]}, "Bader_charges_e": {"the_kicked_F": -0.85, "mean_of_the_atoms_that_hold_it": {"Si": 1.35}}, "the_slab's_gap_on_these_k_points_eV": 2.13}, "frozen_removal_energy": {"about": "The energy to take the kicked atoms far away with every atom frozen, theirs and the slab's, as single points on the r²SCAN structure. The slab and the free atoms are each neutral, and each the lowest that a few starting spins led to. The other methods start from r²SCAN's electronic states, and only rVV10 has long-range dispersion. Nothing relaxes, so it's more than a desorption energy.", "eV": {"r²SCAN": 6.07, "r²SCAN+rVV10": 6.11, "PBEsol": 6.42, "RPBE": 5.83, "HSE06": 5.96}, "the_methods": "agree that it costs energy", "spread_eV": 0.59, "spread_%_of_r²SCAN's": 9.8, "moments_in_r²SCAN_μB": {"free F": 1, "the slab that is left": 1.0}}, "trials_in_r²SCAN": [{"kick_eV": 6.865, "outcome": "F comes clear, but would fall back", "after_fs": 82, "steps_calculated": 63, "highest_rise_Å": 3.24, "kinetic_energy_along_the_normal_eV": 0.42, "binding_that_remains_eV": 0.61, "spare_eV": -0.25, "gained_by_changes_of_spin_state_eV": 0.03, "drift_of_the_total_energy_%_of_the_kick": 0.9}, {"kick_eV": 7.243, "outcome": "F leaves", "after_fs": 71, "steps_calculated": 54, "highest_rise_Å": 3.33, "kinetic_energy_along_the_normal_eV": 0.9, "binding_that_remains_eV": 0.59, "spare_eV": 0.25, "gained_by_changes_of_spin_state_eV": 0.03, "drift_of_the_total_energy_%_of_the_kick": 0.8}, {"kick_eV": 8.804, "outcome": "F leaves", "after_fs": 53, "steps_calculated": 42, "highest_rise_Å": 3.44, "kinetic_energy_along_the_normal_eV": 2.71, "binding_that_remains_eV": 0.61, "spare_eV": 2.05, "gained_by_changes_of_spin_state_eV": 0.01, "drift_of_the_total_energy_%_of_the_kick": 0.5}], "the_slowest_flight_that_left": {"about": "In r²SCAN, after the kick of 7.243 eV. The rise, the kinetic energy and the pull are along the normal, for the centre of mass of the kicked atoms with any ligands that hung on them, less any that have broken away. Their moment is that within the PAW spheres, which hold only part of it.", "columns": ["fs", "rise_Å", "kinetic_energy_eV", "the_cell's_potential_energy_eV", "pull_back_eV_per_Å", "moment_μB"], "rows": [[6.53, 0.54, 5.7, 1.52, 3.84, 0.0], [14.21, 1.06, 3.82, 3.19, 3.16, 0.0], [23.13, 1.56, 2.48, 4.32, 2.23, 0.0], [33.63, 2.04, 1.7, 5.07, 1.21, 0.41], [45.63, 2.5, 1.26, 5.62, 0.75, 0.49], [60.63, 3.0, 1.0, 5.95, 0.42, 0.54]], "hardest_pull_eV_per_Å": 3.85, "at_a_rise_of_Å": 0.45, "as_F_comes_clear": {"angle_from_the_normal_deg": 17, "kinetic_energy_of_its_sideways_motion_eV": 0.08, "kinetic_energy_of_the_slab_eV": 0.32, "largest_move_of_an_atom_of_the_slab_Å": 1.22}}, "least_energy_of_a_particle_that_could_give_the_kick": {"about": "By the kinematics of one elastic head-on collision, from the r²SCAN threshold. They hold only for one direct hit from behind the atom, as by an electron that has crossed a thin foil, and aren't thresholds for a plasma's ions.", "an_ion_eV": {"He": 12.3, "Ne": 7.06, "Ar": 8.08, "Kr": 11.7, "Xe": 16.0}, "an_electron_keV": 57.8}, "tests_of_the_method": {"The frozen removal energy in r²SCAN on a Γ-centred 3×3 mesh": {"eV": 6.07, "difference_eV": 0.0, "difference_%": 0.0}}, "structure": {"about": "In Å, with atoms counted from 0.", "cell": [[11.531, 0.0, 0.0], [0.0, 10.872, 0.0], [0.0, 0.0, 25.4]], "symbols": ["Si", "Si", "Si", "Si", "Si", "Si", "Si", "Si", "Si", "Si", "Si", "Si", "H", "H", "H", "H", "H", "H", "H", "H", "H", "H", "H", "H", "Si", "Si", "Si", "Si", "Si", "Si", "Si", "Si", "Si", "Si", "Si", "Si", "Si", "Si", "Si", "Si", "Si", "Si", "Si", "Si", "Si", "Si", "Si", "Si", "Si", "Si", "Si", "Si", "Si", "Si", "Si", "Si", "Si", "Si", "Si", "Si", "Si", "Si", "Si", "Si", "Si", "Si", "Si", "Si", "Si", "Si", "Si", "Si", "H", "H", "H", "H", "H", "H", "H", "H", "H", "H", "H", "H", "F", "H"], "positions": [[9.609, 4.077, 3.214], [9.609, 9.513, 3.214], [1.922, 4.077, 3.214], [1.922, 9.513, 3.214], [5.766, 4.077, 3.214], [5.766, 9.513, 3.214], [7.687, 0.0, 3.214], [7.687, 5.436, 3.214], [0.0, 0.0, 3.214], [0.0, 5.436, 3.214], [3.844, 0.0, 3.214], [3.844, 5.436, 3.214], [9.609, 3.203, 2.0], [9.609, 8.639, 2.0], [1.922, 3.203, 2.0], [1.922, 8.639, 2.0], [5.766, 3.203, 2.0], [5.766, 8.639, 2.0], [7.687, 0.874, 2.0], [7.687, 6.31, 2.0], [0.0, 0.874, 2.0], [0.0, 6.31, 2.0], [3.844, 0.874, 2.0], [3.844, 6.31, 2.0], [0.0, 6.794, 5.133], [-0.002, 1.357, 5.128], [3.847, 6.795, 5.133], [3.849, 1.357, 5.127], [7.689, 6.793, 5.129], [7.688, 1.358, 5.129], [9.609, 2.718, 5.129], [9.608, 8.154, 5.128], [1.924, 2.71, 5.113], [1.924, 8.15, 5.125], [5.767, 2.72, 5.129], [5.769, 8.154, 5.128], [1.923, 9.508, 7.044], [1.922, 4.079, 7.014], [5.775, 9.51, 7.05], [5.766, 4.083, 7.048], [9.607, 9.508, 7.051], [9.612, 4.076, 7.05], [0.001, 5.435, 7.056], [-0.001, -0.009, 7.043], [3.842, 5.436, 7.057], [3.849, -0.011, 7.041], [7.691, 5.438, 7.053], [7.692, 0.008, 7.055], [3.859, 1.342, 8.962], [3.834, 6.79, 8.984], [7.689, 1.384, 8.969], [7.689, 6.789, 8.981], [-0.008, 1.341, 8.965], [0.011, 6.789, 8.982], [1.924, 8.157, 8.967], [1.925, 2.666, 8.876], [5.764, 8.15, 8.973], [5.756, 2.731, 8.97], [9.614, 8.149, 8.974], [9.624, 2.726, 8.973], [5.739, 4.086, 10.891], [5.774, 9.536, 10.874], [9.635, 4.082, 10.892], [9.602, 9.534, 10.876], [1.915, 4.881, 12.018], [1.922, 9.513, 10.882], [3.84, 10.859, 10.88], [3.94, 5.601, 11.016], [7.689, 10.883, 10.865], [7.688, 5.402, 10.881], [0.004, 10.858, 10.884], [-0.101, 5.599, 11.01], [5.754, 3.206, 12.096], [5.801, 8.692, 12.103], [9.625, 3.204, 12.099], [9.577, 8.69, 12.104], [1.925, 3.428, 12.324], [1.924, 8.632, 12.088], [4.395, 6.632, 11.998], [7.691, 0.872, 12.086], [7.691, 6.269, 12.096], [-0.548, 6.63, 11.997], [3.836, 11.742, 12.084], [11.542, 11.742, 12.087], [1.882, 5.619, 13.464], [1.925, 3.576, 10.065]], "held_atoms": [0, 1, 2, 3, 4, 5, 6, 7, 8, 9, 10, 11, 12, 13, 14, 15, 16, 17, 18, 19, 20, 21, 22, 23], "kicked_atoms": [84], "direction_of_the_kick": [0, 0, 1], "moves_of_over_0.2_Å_by_the_end_of_the_trial_at_7.243_eV": {"Si 64": [0.0, 0.35, 0.59], "Si 67": [-0.03, 0.05, 0.29], "Si 71": [0.03, 0.06, 0.29], "H 76": [-0.01, 0.55, 1.08], "H 78": [0.18, 0.08, 0.11], "H 81": [-0.2, 0.09, 0.11], "F 84": [-0.02, -0.58, 3.33]}}, "run_times": ["r²SCAN relaxation in VASP (86 atoms): 552 s on 32 vCPUs (Intel Xeon).", "single point in VASP (r²SCAN), 7 runs (85 to 86 atoms): 82 to 521 s each on 32 vCPUs (AMD EPYC, Intel Xeon).", "single points of a free atom or molecule in VASP, in several spin states (r²SCAN) (1 atoms): 45 s on 16 vCPUs (AMD EPYC).", "a leg of a r²SCAN trajectory in VASP, 6 runs (86 atoms): 1,439 to 4,801 s each on 32 vCPUs (AMD EPYC, Intel Xeon).", "single points in VASP (r²SCAN, r²SCAN+rVV10, PBEsol, RPBE), 2 runs (85 to 86 atoms): 151 to 310 s each on 32 vCPUs (AMD EPYC).", "single points of a free atom or molecule in VASP, in several spin states (r²SCAN, r²SCAN+rVV10, PBEsol, RPBE) (1 atoms): 59 s on 16 vCPUs (AMD EPYC).", "r²SCAN single point in VASP, with Bader's charges by critic2 (86 atoms): 98 s on 32 vCPUs (Intel Xeon).", "single points in VASP (r²SCAN, HSE06), 2 runs (85 to 86 atoms): 628 to 1,894 s each on 32 vCPUs (AMD EPYC).", "single points of a free atom or molecule in VASP, in several spin states (r²SCAN, HSE06) (1 atoms): 47 s on 16 vCPUs (AMD EPYC)."]}